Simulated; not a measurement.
{"formula": "BaLa2Se4", "space_group": "I-42d", "property": "dielectric response", "method": {"name": "r²SCAN perturbation theory for the field, and r²SCAN+rVV10 finite displacements for the vibrations, at 0 K", "program": "dft", "known_error": "In our tests against measurements, in r²SCAN, electronic permittivities of main-group and closed-shell compounds were typically 4% too high (65 crystals), and static ones under 20 were 4% off (85, mostly measured at room temperature)."}, "notes": ["The indices and the reflectance, at normal incidence, hold well below the gap and above the vibrations, and the polarisability is by Clausius and Mossotti's relation. A single permittivity is a mean over directions, and the single index and the reflectance follow from the mean electronic permittivity. The principal indices are listed lowest first, and the birefringence is their spread.", "Tensors have x along a and y in the plane of a and b, and a Born tensor is that of the atom at its site's listed position, with a row for each direction of the field.", "The listed frequencies are harmonic, at Γ and transverse, with each degenerate set given once. Stability away from Γ wasn't calculated.", "The static permittivity is for a cell that keeps its shape, so it leaves out any part from a piezoelectric strain.", "The remaining notes are on the crystal's structure and ground state.", "The gap in r²SCAN+rVV10 is typically 20 to 30% too narrow, by our tests."], "structure": {"cell": {"a": 9.277, "c": 9.211}, "sites": [["Ba", "4a", 0, 0, 0], ["La", "8d", 0.373, 0.25, 0.125], ["Se", "16e", 0.0775, 0.1694, 0.3107]], "relaxed_in": "r²SCAN+rVV10", "starting_structure": "a calculated one from the Materials Project"}, "values": {"static_permittivity": 19.5, "electronic_permittivity": 7.45, "ionic_permittivity": 12.0, "refractive_index": 2.73, "principal_refractive_indices": [2.702, 2.742, 2.742], "birefringence": 0.041, "reflectance_below_the_gap": 0.215, "electronic_polarisability_Å3_per_formula_unit": 32.3, "static_permittivity_tensor": [[20.5, 0, 0], [0, 20.5, 0], [0, 0, 17.5]], "electronic_permittivity_tensor": [[7.52, 0, 0], [0, 7.52, 0], [0, 0, 7.3]], "born_charges_e": [{"site": "Ba", "mean": 2.67, "tensor": [[2.55, 0.08, 0], [-0.08, 2.55, 0], [0, 0, 2.93]]}, {"site": "La", "mean": 4.1, "tensor": [[3.9, 0, 0], [0, 4.33, -0.45], [0, -0.49, 4.07]]}, {"site": "Se", "mean": -2.72, "tensor": [[-2.98, 0.17, 0.24], [0.14, -2.41, -0.19], [0.31, -0.11, -2.77]]}], "infrared_active_frequencies_cm-1": [71, 77, 81, 92, 98, 99, 112, 123, 127, 137, 138, 141, 152, 153, 166], "permittivity_that_each_adds": [0.45, 0.33, 0.02, 0.51, 2.55, 0.11, 2.8, 0.83, 2.05, 0.16, 0.07, 0.21, 1.56, 0.33, 0.05], "other_optical_frequencies_cm-1": [72, 82, 83, 102, 108, 112, 115, 136, 138, 149, 153, 163, 165, 174], "highest_polar_longitudinal_frequency_cm-1": 210}, "ground_state": {"method": "r²SCAN+rVV10", "program": "dft", "energy_above_hull_meV_per_atom": 0, "magnetic_order": "none"}, "notes_on_the_results": {"notes": ["Of the 12.0 that the ions add to the mean permittivity, 2.80 comes from the vibration at 112 cm⁻¹ (kinetic energy 52% La and 46% Se), 2.55 from that at 98 cm⁻¹ (51% Se, 32% La and 17% Ba) and 2.05 from that at 127 cm⁻¹ (55% Se, 23% La and 22% Ba). The lowest vibration that adds 0.1 or more is at 71 cm⁻¹ (41% La, 36% Ba and 24% Se), and adds 0.45. The polar vibrations' mean frequency, weighted by what each adds and taken over inverse squares, is 110 cm⁻¹.", "The lowest optical vibration's kinetic energy is 41% La, 36% Ba and 24% Se, and the highest one's 96% Se."]}, "run_times": {"this_property": ["r²SCAN+rVV10 finite-difference Γ-point phonons with their ground state (14 atoms, 32 k-points): 64 s on 16 vCPUs (AMD EPYC).", "r²SCAN DFPT permittivity and Born charges with their ground state (14 atoms, 32 k-points, further k-points of its own for the field's response): 33 s on 16 vCPUs (AMD EPYC).", "Together these used 26 vCPU-minutes."]}}